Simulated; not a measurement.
{"formula": "Ba4Sb6O19", "space_group": "I23", "property": "point defect", "of": {"defect": "K on Ba's site"}, "method": {"name": "r²SCAN supercell at one k-point, searched from several starting structures in PBEsol, corrected for its size, and set against HSE06's band edges", "program": "VASP 6.6.1, with our DFT code for the band edges and the permittivity, and pydefect 0.10.1 for the correction", "known_error": "Twenty-four acceptors' levels were 0.26 eV from measured ones on average, and mostly too deep; formation energies were 0.5 eV off for Schottky and Frenkel pairs, nearly all in halides, and a like calculation of neutral oxygen vacancies was 0.8 eV off."}, "notes": ["Charges from +3 to −1 were calculated, in a supercell of 58 atoms whose images lie 9.6 Å apart. There, at one k-point, VASP relaxed 14 defect structures with PBEsol, and then, with r²SCAN, the best at each charge that the defect held. A relaxation stops, often at its first step in the second functional, once it is predicted to gain under 4 meV more in the first or 8 meV in the second, and that gain is counted. One that runs out of steps may have up to 50 meV left. The size correction (after Kumagai and Oba) uses a static permittivity of 10.2.", "The band edges are HSE06's, by our DFT code, 2.8 eV apart. Aligned by the mean electrostatic potential, HSE06's valence-band top lies 0.72 eV below r²SCAN's, and its conduction-band bottom 0.32 eV above r²SCAN's, whose gap is 1.74 eV with the supercell's settings. These values leave out spin–orbit coupling, which narrows the ground state's gap by 0.02 eV. Unless it is said below, a deep level stays put while those edges move, so its depth changes by that edge's shift.", "Only the nearest neighbours are listed, so longer bonds may be left out.", "The remaining notes are on the crystal's structure and ground state.", "The gap in r²SCAN is typically 20 to 30% too narrow, by our tests."], "caution": "Some of these results are doubtful; see the notes after them.", "values": {"stable_charges": null, "transition_levels": null, "formation_energy_with_fermi_level_at_valence_band_top_eV": null, "formation_energy_with_fermi_level_in_mid_gap_eV": null}, "structure": {"cell": {"a": 9.558}, "sites": [["Ba", "8c", 0.1518, 0.1518, 0.1518], ["Sb", "12e", 0.1596, 0.5, 0], ["O", "2a", 0, 0, 0], ["O", "12d", 0.363, 0, 0], ["O", "24f", 0.0179, 0.2907, 0.6575]], "relaxed_in": "r²SCAN", "starting_structure": "a calculated one from the Alexandria database"}, "ground_state": {"method": "r²SCAN", "program": "our DFT code", "energy_above_hull_meV_per_atom": 0, "magnetic_order": "none"}, "notes_on_the_results": {"notes": ["The defect's levels aren't settled, since at a charge of +2 and 0 a run didn't finish or didn't settle.", "The study goes on without counting those runs of the defect, so none of the numbers below is settled. That leaves no calculated state at a charge of +2, though one there may be stable. It may lie far lower, so any formation energy below may be far too high, and any charge beyond those that were calculated is a guess. As the Fermi level rises through the gap, the defect's charge goes from 0 to −1. (0/−1) lies 1.71 eV above the valence-band top and 1.06 eV below the conduction-band bottom: its hole traps itself on a single O (one with 3 Ba and 1 K neighbours). That comes from the closed shell's own orbital, counted from the band edge, which avoids the self-interaction that spreads such a carrier. This level moves with that edge, so HSE06's shift is no part of its depth. A missing state could only deepen the acceptor level.", "At a charge of −1, it has 9 O at 2.67 to 3.26 Å, where Ba had 9 O at 2.51 to 3.20 Å. At a charge of 0 the defect has the trapped hole. 86% of its orbital is on one O. The O's 3 bonds to Ba, of 2.44 Å, lengthen by 0.17 Å, and its bond to K, of 2.67 Å, lengthens by 0.05 Å.", "Formation energy, not settled: 0.97 eV with the Fermi level in mid-gap (0.97 eV at the valence-band top and −0.09 eV at the conduction-band bottom), under the conditions of growth that favour the defect most, with chemical potentials, counted from the elements at 0 K, of −2.26 eV for K and −5.15 eV for Ba, in equilibrium with O₂ gas at 1000 K and 1 bar, solid BaSb₂O₆ from the Materials Project and solid KBaSbO₄ (structure by analogy). Where the energy is below zero, the defect would form until it had moved the Fermi level.", "At a charge of 0 the defect can capture an electron from the conduction-band bottom, which frees 1.06 eV. Its luminescence isn't settled, since its levels aren't, so these numbers are only for information. The atoms then move, by 3.2 amu^½ Å in mass-weighted distance, and give 0.79 eV to phonons, so the emission peaks at 0.28 eV. Of that relaxation, 0.35 eV is the correction for the cell's size, mostly for the ions' polarisation beyond it. The motion and its forces are only those within the cell. By the forces that set off that motion, the phonons' mean energy is 26 meV, and so the Huang–Rhys factor is 31. That makes the band 0.33 eV wide at half its height in the cold, and 0.49 eV at 300 K. The two states' parabolas cross 0.02 eV up, which is the classical barrier to capture without light. Any error in HSE06's gap passes into these energies.", "At a charge of +2 at least one starting structure didn't settle, or rearranged the whole cell, and is left out."]}, "run_times": {"this_property": ["Our DFT code, HSE06 single point (29 atoms, 3×3×3 k-mesh): 60 s on 16 vCPUs (Intel Xeon).", "Our DFT code, r²SCAN single point with band energies (29 atoms, 4×4×4 k-mesh, bands at 4 k-points): 27 s on 4 vCPUs (Intel Xeon).", "Our DFT code, r²SCAN DFPT Γ-point phonons, permittivity and Born charges with their ground state (29 atoms, 32 k-points, 32-point k-mesh for the field's response in a reduced basis): 14 min on 16 vCPUs (Intel Xeon).", "pydefect, finite-size charge corrections, 20 runs: 1 to 3 s each on 4 vCPUs, summing to 39 s.", "Its runs, timed or not, include those on the perfect crystal, and any on an element, but not those behind its hull of competing phases."]}}